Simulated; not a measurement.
{"formula": "GaCr2VO6", "space_group": "R3", "property": "magnetic ground state among collinear orders", "method": {"name": "r²SCAN+U (U = 1 eV on Cr and 1 eV on V)", "program": "dft", "known_error": "On oxides and halides with a U in our tests, it told rightly whether a magnet has a net moment or is an antiferromagnet in 158 of 184, missed measured ordered moments by 0.3 μB on average, and gave an order to 10 of 11 that really have none. Its competing phases and elements may have used one too. Put on one zero, their energies agreed within 0.13 meV per atom in nine of ten, but about one magnetic run in fifty ended in another state."}, "notes": ["The moments are spins alone, and a site's is that within a sphere whose radius is about 0.4 of its atom's shortest bond.", "A label such as Cr1 counts that element's sites, in the structure's order.", "In our tests on oxides, the gap in r²SCAN with a U missed measured ones by 0.5 eV on average, and was about as often too wide as too narrow."], "caution": "Some of these results are doubtful; see the notes after them.", "values": {"magnetic_order": "antiferromagnetic", "kind_of_order_is_decided_in_this_method": true, "net_moment_μB_per_formula_unit": 0.0, "site_moments_μB": {"Cr1": [2.41, -2.41], "Cr2": [2.43, -2.43], "V": [1.51, -1.51]}, "list_of_orders": [{"order": "the ground state's order (spins opposed in all of the Cr2–V pairs at 2.75 Å, all of the Cr1–V pairs at 2.93 Å, none of the Cr2–V pairs at 3.40 Å, all of the Cr1–Cr2 pairs at 3.66 Å and none at 3.69 Å)", "energy_meV_per_magnetic_atom": -14.6}, {"order": "spins opposed in none of the Cr2–V pairs at 2.75 Å, all of the Cr1–V pairs at 2.93 Å, none of the Cr2–V pairs at 3.40 Å, all of the Cr1–Cr2 pairs at 3.66 Å and all at 3.69 Å", "energy_meV_per_magnetic_atom": -11.7}, {"order": "Cr opposed to V (spins opposed in all of the Cr2–V pairs at 2.75 Å, all of the Cr1–V pairs at 2.93 Å, all of the Cr2–V pairs at 3.40 Å, none of the Cr1–Cr2 pairs at 3.66 Å and none at 3.69 Å)", "energy_meV_per_magnetic_atom": -11.2}, {"order": "parallel spins", "energy_meV_per_magnetic_atom": 0}]}, "structure": {"cell": {"a": 4.999, "c": 13.633}, "sites": [["Ga", "3a", 0, 0, 0], ["Cr", "3a", 0, 0, 0.2025], ["Cr", "3a", 0, 0, 0.7049], ["V", "3a", 0, 0, 0.5035], ["O", "9b", 0.0006, 0.3063, 0.6069], ["O", "9b", 0.0331, 0.672, 0.7725]], "relaxed_in": "r²SCAN+U (U = 1 eV on Cr and 1 eV on V)", "starting_structure": "a calculated one from the Alexandria database"}, "ground_state": {"method": "r²SCAN+U", "program": "dft", "energy_above_hull_meV_per_atom": 21}, "notes_on_the_results": {"notes": ["By their coarse meshes of k-points, the list's energies can be several meV off.", "Spins are opposed in all of the Cr2–V pairs at 2.75 Å and in all of the Cr1–V pairs at 2.92 Å.", "This is the lowest state found from 17 collinear starts. The list's distances and energies, per Cr or V atom, are from rougher runs with fewer k-points, on the structure relaxed from parallel spins. With the two compared states relaxed and with the full k-points, this state lies 17.1 meV per Cr or V atom below parallel spins. The list leaves out further states, from −10.4 up.", "The electrons with a U may settle in several states, and this is the lowest that a search found in this cell."]}}